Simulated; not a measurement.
{"formula": "C8H18N2S", "space_group": "P-1", "property": "spin–orbit splittings at the band edges", "method": {"name": "r²SCAN with spin–orbit coupling", "program": "dft", "known_error": "In our tests on 11 semiconductors with no atom heavier than tellurium, r²SCAN's split-off energies were typically 5% under the measured ones (in Carrier and Wei, arXiv:cond-mat/0403409), while its gaps are usually too narrow, and its spin splittings have had only one test against measurement (Sakano et al., arXiv:1205.3005)."}, "notes": ["The bands, and so the gap, were made self-consistent with spin–orbit coupling, with no atom moved.", "The crystal has an inversion, which with time reversal keeps every level twofold, so no band's spins are split.", "Coordinates of k are in the reciprocal axes of the conventional cell.", "The remaining notes are on the crystal's structure and ground state.", "In a crystal of molecules, the gap in r²SCAN+rVV10 was typically 35 to 45% narrower than by G₀W₀ in our tests."], "structure": {"cell": {"a": 5.848, "b": 9.136, "c": 9.729, "alpha": 71.92, "beta": 88.16, "gamma": 85.35}, "sites": [["C", "2i", 0.0014, 0.245, 0.1284], ["C", "2i", 0.0247, 0.5986, 0.7009], ["C", "2i", 0.1265, 0.285, 0.2463], ["C", "2i", 0.211, 0.146, 0.7664], ["C", "2i", 0.3544, 0.3522, 0.1884], ["C", "2i", 0.4537, 0.7802, 0.1219], ["C", "2i", 0.4661, 0.1755, 0.7493], ["C", "2i", 0.4974, 0.6931, 0.3899], ["H", "2i", 0.042, 0.6494, 0.9602], ["H", "2i", 0.0656, 0.4938, 0.7907], ["H", "2i", 0.0623, 0.4323, 0.3828], ["H", "2i", 0.108, 0.1654, 0.0856], ["H", "2i", 0.1574, 0.8076, 0.8287], ["H", "2i", 0.1102, 0.2515, 0.7681], ["H", "2i", 0.1844, 0.6482, 0.6555], ["H", "2i", 0.1539, 0.1122, 0.6755], ["H", "2i", 0.1792, 0.0552, 0.867], ["H", "2i", 0.2711, 0.7611, 0.1321], ["H", "2i", 0.3159, 0.6709, 0.4066], ["H", "2i", 0.3232, 0.4546, 0.0945], ["H", "2i", 0.4391, 0.3869, 0.2705], ["H", "2i", 0.4077, 0.412, 0.6177], ["H", "2i", 0.468, 0.2684, 0.1556], ["H", "2i", 0.4397, 0.2818, 0.5158], ["H", "2i", 0.4829, 0.8703, 0.0203], ["H", "2i", 0.4512, 0.3265, 0.8819], ["N", "2i", 0.1641, 0.1478, 0.3737], ["N", "2i", 0.4075, 0.9739, 0.2436], ["S", "2i", 0.2917, 0.9924, 0.3831]], "relaxed_in": "r²SCAN+rVV10", "starting_structure": "a measured one from the Crystallography Open Database"}, "values": {"r²SCAN_gap_without_the_coupling_eV": 3.03, "r²SCAN_gap_with_the_coupling_eV": 3.03, "valence_top_at": "near k = (0.17, 0.42, −0.25)", "conduction_bottom_at": "zone-boundary point k = (0.5, 0.5, 0.5)", "valence_spin_splitting_meV": 0, "valence_spin_splitting_coefficient_α_eV_Å": 0, "conduction_spin_splitting_meV": 0, "conduction_spin_splitting_coefficient_α_eV_Å": 0}, "ground_state": {"method": "r²SCAN+rVV10", "program": "dft", "energy_above_hull_meV_per_atom": 149, "magnetic_order": "none"}, "notes_on_the_results": {"notes": ["Without the coupling, neither edge is a threefold level that lies clear of the other bands, so no split-off energy is given.", "The remaining notes are on the crystal's structure and ground state.", "Its volume ends 6% smaller than in the measured structure from which it began. The calculation leaves out thermal and zero-point expansion."]}, "run_times": {"this_property": ["r²SCAN single point, 2 runs (58 atoms): 6 s (24 k-points) and 13 s (80 k-points) on 16 vCPUs.", "r²SCAN single point with band energies, 2 runs (58 atoms, 24 k-points): 10 s (bands at 38 k-points) and 19 s (bands at 92 k-points) on 16 vCPUs (AMD EPYC).", "r²SCAN+SOC single point with band energies (58 atoms, 24 k-points, with a search for the band edges over many further k-points): 18 s on 16 vCPUs (AMD EPYC).", "Together these used 18 vCPU-minutes."]}}